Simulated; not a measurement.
{"series": "Water molecules in amorphous In–Ga–Zn oxide (In:Ga:Zn = 5:1:3)", "what_changes": "the site", "about": "These values are gathered from the members' own records, and the series may have further members that aren't given here. A pair of members is compared in the methods that have both. The methods disagree on it if two put it in opposite orders, each by more than any stated margin, and it's otherwise too close to tell if one is within that margin. Signs are counted likewise. A percentage is null where the mean size is within the margin. Agreement between methods doesn't show that they're right.", "quantities": [{"quantity": "the formation energy at charge 0, as two hydroxyls, in eV", "methods_and_checks": ["Plane-wave PAW DFT in our DFT code, in periodic amorphous cells of about 72 metal atoms that a learned potential quenched and r²SCAN relaxed. r²SCAN found the structures, and the hybrids are single points there. DD-PBE0 has 1/ε∞ of exact exchange, and HISS is a double range-separated hybrid. Each site is an O that was chosen beside its cell's widest void. \"HSE06, relaxed\" is no single point, but has each structure converged again in HSE06. At each charge DFT relaxed starting structures about the site. Where a first round of those gave a form of the wanted sort, with an even number of electrons, a learned potential proposed more. The lowest form of that sort was taken, which needn't be the lowest in the cell. Where hops were searched, it then settled, step by step, into any lower minimum that it reaches with its charge kept, either over less than 0.2 eV or, if that minimum is no hop away, by a way no higher than its lowest hop. The film wasn't annealed about it. Only the neutral molecule was searched, whole or split into two hydroxyls. For those, each H in turn was also tried on every O within 6 Å of the chosen one, so they needn't be neighbours. The first starts lay within about 3.5 Å of the chosen O, and were followed wherever they relaxed to. No dispersion correction was added, which would lower a molecule's energy in the film. Its turning and rattling are treated as harmonic vibrations, which is crude in a wide void. A formation energy counts from the free molecule at rest. A site that has no such form, as one that traps nothing, has no value. At 30 sites of ten such defects in three compositions, r²SCAN's search was repeated with up to twice the starts and other random shakes. Of their 55 forms, 51 kept their energy within 0.05 eV. The other four differed by 0.3 to 0.5 eV (20 to 35% of r²SCAN's mean gap), two each way, so a search can miss a lower form. In cells four times as large, relaxed again in r²SCAN at the lower cutoff and with no new search, 55 formation energies moved by 0.13 eV, and 39 levels by 0.12 (root mean squares; both about 9% of that gap). Those of charged added O, of two holes and of two trapped electrons moved by up to 0.5. At the same structures, 16 r²SCAN levels differed in VASP by 0.04 eV, and 47 formation energies by 0.08 (root mean squares; 3 and 6% of that gap). No energy or level of this defect in an amorphous film was compared with a measurement, so those and their trends with composition are unchecked. In crystals, the enthalpies of making Zn(OH)₂, GaOOH and In(OH)₃ from their metals' oxides and water vapour were compared with measured ones, at 298 K and with r²SCAN's harmonic modes. HSE06's were 20% off (0.14 eV for each H₂O; a root mean square), within our bar of 0.2 eV, DD-PBE0's 19%, HISS's 18% and r²SCAN's 6%. HSE06's changes between metals were off by 97% of the measured changes (0.2 eV), which misses our bar of 50%, mostly as it binds GaOOH's water too weakly. The other hybrids' were about as far off, and r²SCAN's by 25%."], "members": [{"member": "cell 1, site 89", "r²SCAN": -0.75, "HSE06": -0.52, "DD-PBE0": -0.54, "HISS": -0.71, "HSE06, relaxed": -0.51}, {"member": "cell 2, site 94", "r²SCAN": -1.44, "HSE06": -1.2, "DD-PBE0": -1.22, "HISS": -1.35, "HSE06, relaxed": -1.18}, {"member": "cell 3, site 89", "r²SCAN": -1.38, "HSE06": -1.04, "DD-PBE0": -1.07, "HISS": -1.19, "HSE06, relaxed": -1.01}, {"member": "cell 4, site 127", "r²SCAN": -1.04, "HSE06": -0.76, "DD-PBE0": -0.78, "HISS": -0.96, "HSE06, relaxed": -0.76}, {"member": "cell 5, site 77", "r²SCAN": -1.73, "HSE06": -1.4, "DD-PBE0": -1.42, "HISS": -1.57, "HSE06, relaxed": -1.36}, {"member": "cell 6, site 152", "r²SCAN": -1.49, "HSE06": -1.29, "DD-PBE0": -1.32, "HISS": -1.64, "HSE06, relaxed": -1.27}], "agreement": {"margin": 0.05, "all methods": {"on_each_member's_sign": {"agree": 6, "disagree": 0}, "on_each_pair's_order": {"agree": 13, "disagree": 1, "too_close_to_tell": 1}}, "HSE06 against r²SCAN": {"on_each_member's_sign": {"agree": 6, "disagree": 0}, "on_each_pair's_order": {"agree": 14, "disagree": 0, "too_close_to_tell": 1}, "mean_difference": 0.27, "mean_absolute_difference_as_percent_of_the_mean_size": 20.7, "mean_absolute_difference_in_changes_between_members_as_percent_of_their_mean_size": 16.5}, "DD-PBE0 against r²SCAN": {"on_each_member's_sign": {"agree": 6, "disagree": 0}, "on_each_pair's_order": {"agree": 14, "disagree": 0, "too_close_to_tell": 1}, "mean_difference": 0.247, "mean_absolute_difference_as_percent_of_the_mean_size": 18.9, "mean_absolute_difference_in_changes_between_members_as_percent_of_their_mean_size": 16.5}, "HISS against r²SCAN": {"on_each_member's_sign": {"agree": 6, "disagree": 0}, "on_each_pair's_order": {"agree": 13, "disagree": 1, "too_close_to_tell": 1}, "mean_difference": 0.0683, "mean_absolute_difference_as_percent_of_the_mean_size": 9.1, "mean_absolute_difference_in_changes_between_members_as_percent_of_their_mean_size": 32.8}, "HSE06, relaxed against r²SCAN": {"on_each_member's_sign": {"agree": 6, "disagree": 0}, "on_each_pair's_order": {"agree": 14, "disagree": 0, "too_close_to_tell": 1}, "mean_difference": 0.29, "mean_absolute_difference_as_percent_of_the_mean_size": 22.2, "mean_absolute_difference_in_changes_between_members_as_percent_of_their_mean_size": 18.4}}}, {"quantity": "the formation energy at charge 0, as a whole molecule, in eV", "methods_and_checks": ["Plane-wave PAW DFT in our DFT code, in periodic amorphous cells of about 72 metal atoms that a learned potential quenched and r²SCAN relaxed. r²SCAN found the structures, and the hybrids are single points there. DD-PBE0 has 1/ε∞ of exact exchange, and HISS is a double range-separated hybrid. Each site is an O that was chosen beside its cell's widest void. \"HSE06, relaxed\" is no single point, but has each structure converged again in HSE06. At each charge DFT relaxed starting structures about the site. Where a first round of those gave a form of the wanted sort, with an even number of electrons, a learned potential proposed more. The lowest form of that sort was taken, which needn't be the lowest in the cell. Where hops were searched, it then settled, step by step, into any lower minimum that it reaches with its charge kept, either over less than 0.2 eV or, if that minimum is no hop away, by a way no higher than its lowest hop. The film wasn't annealed about it. Only the neutral molecule was searched, whole or split into two hydroxyls. For those, each H in turn was also tried on every O within 6 Å of the chosen one, so they needn't be neighbours. The first starts lay within about 3.5 Å of the chosen O, and were followed wherever they relaxed to. No dispersion correction was added, which would lower a molecule's energy in the film. Its turning and rattling are treated as harmonic vibrations, which is crude in a wide void. A formation energy counts from the free molecule at rest. A site that has no such form, as one that traps nothing, has no value. At 30 sites of ten such defects in three compositions, r²SCAN's search was repeated with up to twice the starts and other random shakes. Of their 55 forms, 51 kept their energy within 0.05 eV. The other four differed by 0.3 to 0.5 eV (20 to 35% of r²SCAN's mean gap), two each way, so a search can miss a lower form. In cells four times as large, relaxed again in r²SCAN at the lower cutoff and with no new search, 55 formation energies moved by 0.13 eV, and 39 levels by 0.12 (root mean squares; both about 9% of that gap). Those of charged added O, of two holes and of two trapped electrons moved by up to 0.5. At the same structures, 16 r²SCAN levels differed in VASP by 0.04 eV, and 47 formation energies by 0.08 (root mean squares; 3 and 6% of that gap). No energy or level of this defect in an amorphous film was compared with a measurement, so those and their trends with composition are unchecked. In crystals, the enthalpies of making Zn(OH)₂, GaOOH and In(OH)₃ from their metals' oxides and water vapour were compared with measured ones, at 298 K and with r²SCAN's harmonic modes. HSE06's were 20% off (0.14 eV for each H₂O; a root mean square), within our bar of 0.2 eV, DD-PBE0's 19%, HISS's 18% and r²SCAN's 6%. HSE06's changes between metals were off by 97% of the measured changes (0.2 eV), which misses our bar of 50%, mostly as it binds GaOOH's water too weakly. The other hybrids' were about as far off, and r²SCAN's by 25%."], "members": [{"member": "cell 1, site 89", "r²SCAN": -0.43, "HSE06": -0.16, "DD-PBE0": -0.18, "HISS": -0.27, "HSE06, relaxed": -0.15}, {"member": "cell 2, site 94", "r²SCAN": -0.41, "HSE06": -0.08, "DD-PBE0": -0.1, "HISS": -0.14, "HSE06, relaxed": -0.08}, {"member": "cell 3, site 89", "r²SCAN": -0.16, "HSE06": 0.16, "DD-PBE0": 0.14, "HISS": 0.05, "HSE06, relaxed": 0.16}, {"member": "cell 4, site 127", "r²SCAN": -0.72, "HSE06": -0.46, "DD-PBE0": -0.47, "HISS": -0.57, "HSE06, relaxed": -0.46}, {"member": "cell 5, site 77", "r²SCAN": -0.77, "HSE06": -0.47, "DD-PBE0": -0.48, "HISS": -0.58, "HSE06, relaxed": -0.48}, {"member": "cell 6, site 152", "r²SCAN": -0.14, "HSE06": 0.21, "DD-PBE0": 0.19, "HISS": 0.13, "HSE06, relaxed": 0.19}], "agreement": {"margin": 0.05, "all methods": {"on_each_member's_sign": {"agree": 4, "disagree": 2}, "on_each_pair's_order": {"agree": 12, "disagree": 0, "too_close_to_tell": 3}}, "HSE06 against r²SCAN": {"on_each_member's_sign": {"agree": 4, "disagree": 2}, "on_each_pair's_order": {"agree": 12, "disagree": 0, "too_close_to_tell": 3}, "mean_difference": 0.305, "mean_absolute_difference_as_percent_of_the_mean_size": 69.6, "mean_absolute_difference_in_changes_between_members_as_percent_of_their_mean_size": 13.4}, "DD-PBE0 against r²SCAN": {"on_each_member's_sign": {"agree": 4, "disagree": 2}, "on_each_pair's_order": {"agree": 12, "disagree": 0, "too_close_to_tell": 3}, "mean_difference": 0.288, "mean_absolute_difference_as_percent_of_the_mean_size": 65.8, "mean_absolute_difference_in_changes_between_members_as_percent_of_their_mean_size": 12.2}, "HISS against r²SCAN": {"on_each_member's_sign": {"agree": 4, "disagree": 1, "too_close_to_tell": 1}, "on_each_pair's_order": {"agree": 12, "disagree": 0, "too_close_to_tell": 3}, "mean_difference": 0.208, "mean_absolute_difference_as_percent_of_the_mean_size": 47.5, "mean_absolute_difference_in_changes_between_members_as_percent_of_their_mean_size": 19.6}, "HSE06, relaxed against r²SCAN": {"on_each_member's_sign": {"agree": 4, "disagree": 2}, "on_each_pair's_order": {"agree": 12, "disagree": 0, "too_close_to_tell": 3}, "mean_difference": 0.302, "mean_absolute_difference_as_percent_of_the_mean_size": 68.8, "mean_absolute_difference_in_changes_between_members_as_percent_of_their_mean_size": 10.9}}}, {"quantity": "the energy of the lowest two hydroxyls over the lowest whole molecule's, in eV", "methods_and_checks": ["Plane-wave PAW DFT in our DFT code, in periodic amorphous cells of about 72 metal atoms that a learned potential quenched and r²SCAN relaxed. r²SCAN found the structures, and the hybrids are single points there. DD-PBE0 has 1/ε∞ of exact exchange, and HISS is a double range-separated hybrid. Each site is an O that was chosen beside its cell's widest void. \"HSE06, relaxed\" is no single point, but has each structure converged again in HSE06. At each charge DFT relaxed starting structures about the site. Where a first round of those gave a form of the wanted sort, with an even number of electrons, a learned potential proposed more. The lowest form of that sort was taken, which needn't be the lowest in the cell. Where hops were searched, it then settled, step by step, into any lower minimum that it reaches with its charge kept, either over less than 0.2 eV or, if that minimum is no hop away, by a way no higher than its lowest hop. The film wasn't annealed about it. Only the neutral molecule was searched, whole or split into two hydroxyls. For those, each H in turn was also tried on every O within 6 Å of the chosen one, so they needn't be neighbours. The first starts lay within about 3.5 Å of the chosen O, and were followed wherever they relaxed to. No dispersion correction was added, which would lower a molecule's energy in the film. Its turning and rattling are treated as harmonic vibrations, which is crude in a wide void. A formation energy counts from the free molecule at rest. A site that has no such form, as one that traps nothing, has no value. At 30 sites of ten such defects in three compositions, r²SCAN's search was repeated with up to twice the starts and other random shakes. Of their 55 forms, 51 kept their energy within 0.05 eV. The other four differed by 0.3 to 0.5 eV (20 to 35% of r²SCAN's mean gap), two each way, so a search can miss a lower form. In cells four times as large, relaxed again in r²SCAN at the lower cutoff and with no new search, 55 formation energies moved by 0.13 eV, and 39 levels by 0.12 (root mean squares; both about 9% of that gap). Those of charged added O, of two holes and of two trapped electrons moved by up to 0.5. At the same structures, 16 r²SCAN levels differed in VASP by 0.04 eV, and 47 formation energies by 0.08 (root mean squares; 3 and 6% of that gap). No energy or level of this defect in an amorphous film was compared with a measurement, so those and their trends with composition are unchecked. In crystals, the enthalpies of making Zn(OH)₂, GaOOH and In(OH)₃ from their metals' oxides and water vapour were compared with measured ones, at 298 K and with r²SCAN's harmonic modes. HSE06's were 20% off (0.14 eV for each H₂O; a root mean square), within our bar of 0.2 eV, DD-PBE0's 19%, HISS's 18% and r²SCAN's 6%. HSE06's changes between metals were off by 97% of the measured changes (0.2 eV), which misses our bar of 50%, mostly as it binds GaOOH's water too weakly. The other hybrids' were about as far off, and r²SCAN's by 25%."], "members": [{"member": "cell 1, site 89", "r²SCAN": -0.32, "HSE06": -0.36, "DD-PBE0": -0.36, "HISS": -0.44, "HSE06, relaxed": -0.37}, {"member": "cell 2, site 94", "r²SCAN": -1.03, "HSE06": -1.12, "DD-PBE0": -1.12, "HISS": -1.22, "HSE06, relaxed": -1.1}, {"member": "cell 3, site 89", "r²SCAN": -1.22, "HSE06": -1.2, "DD-PBE0": -1.21, "HISS": -1.24, "HSE06, relaxed": -1.16}, {"member": "cell 4, site 127", "r²SCAN": -0.31, "HSE06": -0.3, "DD-PBE0": -0.31, "HISS": -0.4, "HSE06, relaxed": -0.3}, {"member": "cell 5, site 77", "r²SCAN": -0.96, "HSE06": -0.93, "DD-PBE0": -0.94, "HISS": -0.99, "HSE06, relaxed": -0.88}, {"member": "cell 6, site 152", "r²SCAN": -1.35, "HSE06": -1.5, "DD-PBE0": -1.51, "HISS": -1.77, "HSE06, relaxed": -1.46}], "agreement": {"margin": 0.05, "all methods": {"on_each_member's_sign": {"agree": 6, "disagree": 0}, "on_each_pair's_order": {"agree": 13, "disagree": 0, "too_close_to_tell": 2}}, "HSE06 against r²SCAN": {"on_each_member's_sign": {"agree": 6, "disagree": 0}, "on_each_pair's_order": {"agree": 14, "disagree": 0, "too_close_to_tell": 1}, "mean_difference": -0.0367, "mean_absolute_difference_as_percent_of_the_mean_size": 6.6, "mean_absolute_difference_in_changes_between_members_as_percent_of_their_mean_size": 16.1}, "DD-PBE0 against r²SCAN": {"on_each_member's_sign": {"agree": 6, "disagree": 0}, "on_each_pair's_order": {"agree": 14, "disagree": 0, "too_close_to_tell": 1}, "mean_difference": -0.0433, "mean_absolute_difference_as_percent_of_the_mean_size": 6.2, "mean_absolute_difference_in_changes_between_members_as_percent_of_their_mean_size": 15.6}, "HISS against r²SCAN": {"on_each_member's_sign": {"agree": 6, "disagree": 0}, "on_each_pair's_order": {"agree": 13, "disagree": 0, "too_close_to_tell": 2}, "mean_difference": -0.145, "mean_absolute_difference_as_percent_of_the_mean_size": 16.8, "mean_absolute_difference_in_changes_between_members_as_percent_of_their_mean_size": 31.5}, "HSE06, relaxed against r²SCAN": {"on_each_member's_sign": {"agree": 6, "disagree": 0}, "on_each_pair's_order": {"agree": 14, "disagree": 0, "too_close_to_tell": 1}, "mean_difference": -0.0133, "mean_absolute_difference_as_percent_of_the_mean_size": 7.3, "mean_absolute_difference_in_changes_between_members_as_percent_of_their_mean_size": 17.6}}}]}